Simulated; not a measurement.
{"reaction": "[Pb(H₂O)₆]²⁺ + F⁻ ⇌ [PbF(H₂O)₃]⁺ + 3 H₂O", "what": "Binding of F⁻, to give Pb(II) with 1 × fluoride, at a net charge of +1", "ligand": {"name": "fluoride", "as_a_neutral_molecule": "HF", "SMILES_without_its_movable_protons,_and_with_its_donors_numbered": "[F-:1]"}, "about": "An equilibrium in water at 25 °C and infinite dilution, of the sort that decides what wet etches, cleans and polishes dissolve and keep in solution. A complex here has one central atom, and is given in its lowest form found, with whatever number of bound waters that has. Ions and ligands are crossed to fill series, so many of these species would really precipitate, polymerise or react further, or form too slowly to be seen, and none of that is considered.", "series": ["Binding of F⁻, to give M(II) with 1 × fluoride, at a net charge of +1", "Binding of L, with a charge of −1, to give Pb(II) with 1 × L, at a net charge of +1", "Binding of F⁻, to give Pb(II) with n × fluoride, at a net charge of +2 − n"], "method": {"solvent": "There are two models of the water, both inside a continuum. The fuller one gives each solute 12 explicit outer waters, beyond any that are bound to its centre. The other has no outer waters. The continuum has no hydrogen bonds, and hydrates small or highly charged ions too weakly, so without outer waters a reaction that neutralises charge is often too favourable by many powers of ten.", "structures": "The learned potential OrbMol-v2, with a cheap continuum and corrections from DFT, searched the number of bound waters, the donors, the protons' places, the shape and the conformation. The lowest forms were then relaxed in B3LYP-D4 by PySCF, in C-PCM water with SMD's radii, with def2-SVP on H to F, def2-TZVP on heavier atoms (less the main groups' f functions), and diffuse functions on N, chalcogens and halogens. They were ranked by their free energy in ωB97M-V, the main method, less 8 kJ/mol for each bound water, which is our estimate of its gain from outer waters. The lowest was given outer waters, as were any close second and any likely form with one or two more bound waters, which may last only among outer ones. The lowest of those was then taken, by that method and the potential's vibrations, or by DFT's own where those were in doubt. It's used in every method. The model with no outer waters uses the form from which that cluster was begun, which needn't be its own lowest. Except under its clusters, a species is described below as it is with no outer waters.", "outer_waters": "The learned potential searched about 250 arrangements of the outer waters on that form, and B3LYP-D4 relaxed the whole of the likeliest cluster in which the solute keeps its protons and ligands. Its vibrations are from one-sided differences of DFT's forces, less the potential's estimate of their anharmonic error. A solute X has the chemical potential of X(H₂O)₁₂, less that of (H₂O)₁₂ at a twelfth of the liquid's concentration. One minimum so stands for the liquid's many arrangements. Bound waters may come off as it relaxes, which leaves more than 12 outer ones, and those further ones are subtracted at water's own chemical potential. The solute's conformation isn't searched again among the waters, so it may keep an inner hydrogen bond that they would really open. A free ligand, or an ion with only water's ligands, usually has the mean of two or three independent searches. Any CCSD(T) value with outer waters is ωB97M-V's, plus what CCSD(T) changes in the reaction without them, in which each proton is for this counted as H₃O⁺ less H₂O. There is none if a species has another form among the waters.", "free_energies": "All methods share the terms for nuclear motion: a rigid rotor with B3LYP-D4's unscaled harmonic vibrations, from differences of its forces, with Grimme's free-rotor entropy for modes under about 100 cm⁻¹. Small imaginary wavenumbers, which waters' nearly free turns often give, count as real. The terms include the spin's multiplicity and the symmetry number, which for a complex and its clusters is that of its donors on the nearest ideal polyhedron, halved if it's chiral and its ligand isn't. A linear complex has the whole molecule's, if that is larger. Other forms, conformers and orbital degeneracy aren't counted. Solutes are at 1 mol/L, and water is the pure liquid.", "energies": "Final energies are single points by PySCF, in the def2-TZVPD basis with density fitting, in SMD's continuum of water at 25 °C, with SMD18's radii for Br and I and at least 2 Å for each metal. Elements past Kr have def2's scalar-relativistic core potentials, and there is no other relativity, no spin–orbit coupling and no counterpoise correction. The second continuum is C-PCM, with 1.2 times the van der Waals radii (1.32 Å for H, and at least 2.4 Å for metals) and no surface tensions. The values in a vacuum are on the same structures. There most ions with two or more negative charges don't bind their last electrons, which only the basis holds in. CCSD(T) is a composite estimate of its basis limit in a vacuum, with ωB97M-V's solvation energy added: Hartree–Fock in quadruple zeta, MP2's correlation extrapolated from triple and quadruple zeta (both by PySCF), and Psi4's DLPNO-CCSD(T) less its local MP2 in triple zeta, with its normal cut-offs, but for a tight one on pairs and looser ones on triples. The bases are jun-cc-pV(n+d)Z for H, B to F and Al to Cl, cc-pwCVnZ for the d block, and aug-cc-pwCVnZ less its highest diffuse shell for the heavier p block, with core potentials from Cu on. The d block's outer cores and the heavier p block's d shells are correlated, and other cores are frozen. On 14 small reactions of ours, the local approximation was 0.014 eV (0.6% of their mean size) from canonical CCSD(T) on average, and at most 0.04 eV (3%), and bound every complex a little too weakly.", "water": "With outer waters, a water molecule's chemical potential is the step from (H₂O)₁₂ to (H₂O)₁₃, by the means of about 16 searches of each. Without them, it's that of one molecule in the continuum, at 55.34 mol/L.", "properties": "Charges, spins and Wiberg's bond orders are of ωB97M-V's orbitals in SMD, in intrinsic atomic orbitals that are built on the free atoms' Hartree–Fock orbitals. The frontier levels are that calculation's too, where the lowest empty one is often a diffuse state, and the dipole is about the centre of mass.", "tests": "Of 464 species that were searched again with twice the starts, 13 came out over 14 kJ/mol lower with outer waters, which is 2.5 powers of ten in a constant, and 13 as much higher. The largest fall was 25 kJ/mol. Of 925 searches of outer waters on ions that had several, 1 ended over 25 kJ/mol above their middle one, or the lower of two. Such a stray is left out, but wouldn't be noticed in a complex with a ligand, which nearly always has only one. In 189 reactions with no outer waters, ωB97M-V/def2-QZVPPD was 2.9 kJ/mol from the main method on average (4.2% of their free energies' mean size). In 189 reactions with no outer waters, ωB97M-V by Psi4 was 0.9 kJ/mol from the main method on average (1.3% of their free energies' mean size).", "runs": "The runs below include those on rival forms, whose warnings needn't apply to the forms that are used."}, "results": [{"model": "with 12 outer waters", "equation": "[Pb(H₂O)₆]²⁺ + F⁻ ⇌ [PbF(H₂O)₃]⁺ + 3 H₂O", "known_error": "Against 553 binding constants that were measured, or follow from measured constants, ωB97M-V's values with 12 outer waters were 2.5 powers of ten off on average (50% of their mean size), with a mean error of +1.8. The other methods' average misses were: PBE0-D3(BJ) 3.3, r²SCAN-D4 2.9, CCSD(T) 2.5 (on 131). Between like-charged cases that differ only in the ion or the ligand, the 2741 changes were off by 67% of their measured mean size, and 92% of the 1754 of a power of ten or more had the right sign. Within one oxidation state, the 2708 changes were off by 67% of their measured mean size, and 92% of the 1736 of a power of ten or more had the right sign. The check of ωB97M-V, whose marks were 2 powers of ten, 50% and 85%, was missed. For the 270 with a ligand that we class, like this one, as binding by one donor, the mean error was +0.3, with a standard deviation of 1.9. For the 137 with this case's charges, the mean error was +1.3, with a standard deviation of 2.0. For the 24 with this ion, the mean error was +0.6, with a standard deviation of 2.6. For the 44 with this ligand, the mean error was +0.1, with a standard deviation of 1.5.", "scatter": "Independent searches of one solute's outer waters scatter by about 6 kJ/mol, which here is a standard deviation of about 1.4 in the value.", "log₁₀ K of binding": {"ωB97M-V": 1.5, "PBE0-D3(BJ)": 1.9, "r²SCAN-D4": 1.6}, "agreement": "The 3 methods agree in sign, and span 0.4, or 27% of ωB97M-V's value. They share the structures and the model of the water, whose errors aren't in that spread."}, {"model": "with no outer waters", "equation": "[Pb(H₂O)₆]²⁺ + F⁻ ⇌ [PbF(H₂O)₃]⁺ + 3 H₂O", "known_error": "Against 553 binding constants that were measured, or follow from measured constants, ωB97M-V's values with no outer waters were 9.3 powers of ten off on average (185% of their mean size), with a mean error of +9.3. The other methods' average misses were: PBE0-D3(BJ) 10.0, r²SCAN-D4 10.1, LC-ωPBE-D3(BJ) 10.4, CCSD(T) 9.1 (on 188). Between like-charged cases that differ only in the ion or the ligand, the 2741 changes were off by 121% of their measured mean size, and 93% of the 1754 of a power of ten or more had the right sign. Within one oxidation state, the 2708 changes were off by 120% of their measured mean size, and 93% of the 1736 of a power of ten or more had the right sign. The check of ωB97M-V, whose marks were 2 powers of ten, 50% and 85%, was missed. For the 270 with a ligand that we class, like this one, as binding by one donor, the mean error was +6.9, with a standard deviation of 5.1. For the 137 with this case's charges, the mean error was +7.7, with a standard deviation of 4.2. For the 24 with this ion, the mean error was +7.2, with a standard deviation of 5.2. For the 44 with this ligand, the mean error was +14.4, with a standard deviation of 3.7.", "log₁₀ K of binding": {"ωB97M-V": 17.5, "PBE0-D3(BJ)": 17.7, "r²SCAN-D4": 18.1, "LC-ωPBE-D3(BJ)": 18.0, "CCSD(T)": 19.9}, "agreement": "The 5 methods agree in sign, and span 2.4, or 14% of ωB97M-V's value. They share the structures and the model of the water, whose errors aren't in that spread.", "in_another_continuum": {"ωB97M-V in C-PCM": 18.7}}], "free_energy's_parts_kJ_per_mol": {"ωB97M-V energy in a vacuum": -852.8, "ωB97M-V SMD solvation": 807.0, "B3LYP-D4 nuclear motion, with spin and symmetry": -54.1, "total with no outer waters": -99.9, "ωB97M-V change to the model with outer waters": 91.2, "total with 12 outer waters": -8.7}, "species": [{"species": "[Pb(H₂O)₆]²⁺", "spin": "singlet", "coordination_number": 6, "shape": "distorted pentagonal pyramidal", "bonds_to_the_centre": [{"donor": "H₂O", "B3LYP-D4_lengths_Å": [2.496, 2.624, 2.641, 2.651, 2.682, 2.748], "ωB97M-V_bond_orders": [0.26, 0.2, 0.2, 0.19, 0.18, 0.15]}], "ωB97M-V_charges_e": {"Pb": 1.35, "H₂O, on average": 0.11}, "most_positive_proton": {"on": "O", "ωB97M-V_charge_e": 0.43, "B3LYP-D4_bond_length_Å": 0.972}, "ωB97M-V_levels_eV": {"highest filled": -10.929, "lowest empty": 0.47}, "ωB97M-V_dipole_D": 7.43, "ωB97M-V_SMD_solvation_energy_kJ_per_mol": -942.1, "CCSD_T1_diagnostic": 0.0107, "B3LYP-D4_zero_point_energy_kJ_per_mol": 370.8, "symmetry_number": 5, "searched": {"relaxations by the learned potential": 264, "constitutions ranked by DFT": 13, "forms that DFT began to relax": 8}, "other_forms": [{"form": "[Pb(H₂O)₅]²⁺", "spin": "singlet", "shape": "square pyramidal", "donors": {"H₂O": 5}, "free_energy_above_it_with_no_outer_waters_kJ_per_mol": {"ωB97M-V": -4.6, "PBE0-D3(BJ)": -6.3, "r²SCAN-D4": -2.1, "LC-ωPBE-D3(BJ)": -7.9}}, {"form": "[Pb(H₂O)₄]²⁺", "spin": "singlet", "shape": "seesaw", "donors": {"H₂O": 4}, "free_energy_above_it_with_no_outer_waters_kJ_per_mol": {"ωB97M-V": -4.3, "PBE0-D3(BJ)": -5.6, "r²SCAN-D4": 0.9, "LC-ωPBE-D3(BJ)": -10.1}}, {"form": "[Pb(H₂O)₃]²⁺", "spin": "singlet", "shape": "trigonal pyramidal", "donors": {"H₂O": 3}, "free_energy_above_it_with_no_outer_waters_kJ_per_mol": {"ωB97M-V": -1.7, "PBE0-D3(BJ)": -2.8, "r²SCAN-D4": 7.3, "LC-ωPBE-D3(BJ)": -9.8}}], "forms_compared_with_outer_waters": {"about": "Each is from its own search, and as DFT left it. Their free energies are by ωB97M-V and the learned potential's vibrations, and are unsure by about 10 kJ/mol. ", "forms": [{"form": "[Pb(H₂O)₆]²⁺", "spin": "singlet", "shape": "pentagonal pyramidal", "donors": {"H₂O": 6}, "free_energy_kJ_per_mol": 0}, {"form": "[Pb(H₂O)₅]²⁺", "spin": "singlet", "shape": "square pyramidal", "donors": {"H₂O": 5}, "free_energy_kJ_per_mol": 2}, {"form": "[Pb(H₂O)₇]²⁺", "spin": "singlet", "shape": "pentagonal bipyramidal", "donors": {"H₂O": 7}, "free_energy_kJ_per_mol": 9}]}, "its_clusters_with_outer_waters": [{"hydrogen_bonds_given_to_the_outer_waters": 11, "hydrogen_bonds_taken_from_them": 6, "ωB97M-V_charge_on_them_e": 0.38, "B3LYP-D4_bonds_to_the_centre_Å": {"H₂O": [2.484, 2.65, 2.679, 2.708, 2.711, 2.745]}, "ωB97M-V_chemical_potential_less_that_with_no_outer_waters_kJ_per_mol": 3.3}, {"its_form_in_this_cluster": {"form": "[Pb(H₂O)₅]²⁺", "spin": "singlet", "shape": "square pyramidal", "donors": {"H₂O": 5}}, "hydrogen_bonds_given_to_the_outer_waters": 10, "hydrogen_bonds_taken_from_them": 4, "ωB97M-V_charge_on_them_e": 0.47, "B3LYP-D4_bonds_to_the_centre_Å": {"H₂O": [2.477, 2.546, 2.612, 2.627, 2.678]}, "ωB97M-V_chemical_potential_less_that_with_no_outer_waters_kJ_per_mol": 5.2}]}, {"species": "F⁻", "spin": "singlet", "ωB97M-V_most_negative_donor's_charge_e": -1.0, "ωB97M-V_levels_eV": {"highest filled": -10.196, "lowest empty": 3.901}, "ωB97M-V_dipole_D": 0.0, "ωB97M-V_SMD_solvation_energy_kJ_per_mol": -358.7, "CCSD_T1_diagnostic": 0.0207, "B3LYP-D4_zero_point_energy_kJ_per_mol": 0.0, "symmetry_number": 1, "its_clusters_with_outer_waters": [{"hydrogen_bonds_given_to_the_outer_waters": 0, "hydrogen_bonds_taken_from_them": 5, "ωB97M-V_charge_on_them_e": -0.36, "ωB97M-V_chemical_potential_less_that_with_no_outer_waters_kJ_per_mol": -73.5}, {"hydrogen_bonds_given_to_the_outer_waters": 0, "hydrogen_bonds_taken_from_them": 4, "ωB97M-V_charge_on_them_e": -0.35, "ωB97M-V_chemical_potential_less_that_with_no_outer_waters_kJ_per_mol": -68.4}, {"hydrogen_bonds_given_to_the_outer_waters": 0, "hydrogen_bonds_taken_from_them": 4, "ωB97M-V_charge_on_them_e": -0.33, "ωB97M-V_chemical_potential_less_that_with_no_outer_waters_kJ_per_mol": -70.5}]}, {"species": "[PbF(H₂O)₃]⁺", "spin": "singlet", "coordination_number": 4, "shape": "distorted seesaw", "bonds_to_the_centre": [{"donor": "F", "B3LYP-D4_lengths_Å": [2.193], "ωB97M-V_bond_orders": [0.46]}, {"donor": "H₂O", "B3LYP-D4_lengths_Å": [2.523, 2.604, 2.614], "ωB97M-V_bond_orders": [0.25, 0.21, 0.2]}], "ωB97M-V_charges_e": {"Pb": 1.39, "F": -0.74, "H₂O, on average": 0.12}, "most_positive_proton": {"on": "O", "ωB97M-V_charge_e": 0.429, "B3LYP-D4_bond_length_Å": 0.972}, "ωB97M-V_levels_eV": {"highest filled": -10.838, "lowest empty": 0.605}, "ωB97M-V_dipole_D": 12.3, "ωB97M-V_SMD_solvation_energy_kJ_per_mol": -401.4, "CCSD_T1_diagnostic": 0.0142, "B3LYP-D4_zero_point_energy_kJ_per_mol": 187.9, "symmetry_number": 1, "searched": {"relaxations by the learned potential": 264, "constitutions ranked by DFT": 19, "forms that DFT began to relax": 7}, "other_forms": [{"form": "[PbF(H₂O)₄]⁺", "spin": "singlet", "shape": "square pyramidal", "donors": {"F": 1, "H₂O": 4}, "free_energy_above_it_with_no_outer_waters_kJ_per_mol": {"ωB97M-V": 9.6, "PBE0-D3(BJ)": 9.4, "r²SCAN-D4": 7.6, "LC-ωPBE-D3(BJ)": 11.7}}, {"form": "[PbF(H₂O)₅]⁺", "spin": "singlet", "shape": "pentagonal pyramidal", "donors": {"F": 1, "H₂O": 5}, "free_energy_above_it_with_no_outer_waters_kJ_per_mol": {"ωB97M-V": 17.8, "PBE0-D3(BJ)": 19.2, "r²SCAN-D4": 13.6, "LC-ωPBE-D3(BJ)": 23.4}}, {"form": "[PbF(H₂O)₂]⁺", "spin": "singlet", "shape": "trigonal pyramidal", "donors": {"F": 1, "H₂O": 2}, "free_energy_above_it_with_no_outer_waters_kJ_per_mol": {"ωB97M-V": -0.1, "PBE0-D3(BJ)": -0.8, "r²SCAN-D4": 3.3, "LC-ωPBE-D3(BJ)": -2.9}}], "B3LYP-D4_harmonic_wavenumbers_cm⁻¹": "62i 53 55 73 92 98 105 108 164 197 222 339 345 376 390 411 418 476 1564 1573 1574 3741 3748 3750 3820 3827 3830", "B3LYP-D4_atoms_Å": "Pb 0.000 0.000 0.000; F -1.785 1.228 -0.338; O 1.047 2.024 1.082; O -0.959 -0.019 2.431; O 0.821 1.433 -2.013; H 1.835 2.320 0.596; H 1.360 1.830 1.982; H -0.332 -0.402 3.068; H -1.137 0.875 2.766; H 0.620 2.376 -1.895; H 1.784 1.397 -2.134", "forms_compared_with_outer_waters": {"about": "Each is from its own search, and as DFT left it. Their free energies are by ωB97M-V and the learned potential's vibrations, and are unsure by about 10 kJ/mol. ", "forms": [{"form": "[PbF(H₂O)₃]⁺", "spin": "singlet", "shape": "seesaw", "donors": {"F": 1, "H₂O": 3}, "free_energy_kJ_per_mol": 0}, {"form": "[PbF(H₂O)₅]⁺", "spin": "singlet", "shape": "pentagonal pyramidal", "donors": {"F": 1, "H₂O": 5}, "free_energy_kJ_per_mol": 24}]}, "its_clusters_with_outer_waters": [{"hydrogen_bonds_given_to_the_outer_waters": 6, "hydrogen_bonds_taken_from_them": 5, "ωB97M-V_charge_on_them_e": 0.2, "B3LYP-D4_bonds_to_the_centre_Å": {"F": [2.29], "H₂O": [2.453, 2.627, 2.664]}, "ωB97M-V_chemical_potential_less_that_with_no_outer_waters_kJ_per_mol": -2.5}], "the_first_cluster's_B3LYP-D4_atoms_Å": "Pb 0.000 0.000 0.000; F -1.916 0.994 0.766; O 1.158 1.521 1.537; O 0.042 -1.497 2.203; O 0.642 1.992 -1.588; H 2.104 1.622 1.222; H 1.225 1.133 2.443; H 0.515 -0.985 2.899; H -0.920 -1.433 2.427; H 0.628 2.790 -1.004; H 1.589 1.773 -1.770; O 0.064 -1.850 -2.923; H -0.332 -0.960 -3.096; H -0.588 -2.313 -2.375; O 3.650 1.869 0.638; H 3.603 2.853 0.575; H 3.573 1.552 -0.294; O -0.907 0.676 -3.456; H -0.437 1.273 -2.830; H -1.849 0.793 -3.259; O 3.910 -0.412 2.378; H 3.925 0.378 1.801; H 3.478 -1.113 1.840; O 3.158 4.581 0.305; H 2.178 4.544 0.328; H 3.404 5.187 1.019; O 0.432 3.915 0.378; H -0.554 3.981 0.363; H 0.608 3.164 0.986; O 2.547 -1.622 -1.718; H 2.472 -1.908 -0.780; H 1.648 -1.737 -2.109; O -2.629 -0.926 2.481; H -2.889 -0.567 3.343; H -2.488 -0.139 1.901; O 3.154 0.978 -1.895; H 3.762 1.115 -2.637; H 2.965 -0.003 -1.859; O 1.648 0.084 3.784; H 1.735 0.324 4.719; H 2.561 -0.103 3.440; O -2.303 3.594 0.426; H -2.219 2.613 0.530; H -2.750 3.721 -0.424; O 2.454 -2.381 0.991; H 1.572 -2.313 1.412; H 2.742 -3.295 1.138"}], "run_times": ["a search by a learned potential (OrbMol-v2, with a cheap continuum), with single points by B3LYP-D4 in C-PCM water in PySCF, 3 runs (3 to 25 atoms): 18 to 259 s each on 8 vCPUs (AMD EPYC).", "relaxation of the likeliest forms by B3LYP-D4 in C-PCM water, in PySCF, 6 runs (13 to 22 atoms): 121 to 335 s each on 8 vCPUs (AMD EPYC, Intel Xeon).", "a search by a learned potential (OrbMol-v2, with a cheap continuum), with single points and forces by B3LYP-D4 in C-PCM water in PySCF, 2 runs (20 to 22 atoms): 187 to 365 s each on 8 vCPUs (AMD EPYC).", "relaxation of the likeliest forms by B3LYP-D4 in C-PCM water, in PySCF (3 atoms): 17 s on 4 vCPUs (AMD EPYC).", "vibrations by B3LYP-D4 in C-PCM water, in PySCF, 8 runs (3 to 14 atoms): 5 to 364 s each on 4 vCPUs (AMD EPYC, Intel Xeon).", "def2-TZVPD single points in PySCF, in four functionals in SMD water, and in ωB97M-V also in C-PCM and a vacuum, 14 runs (1 to 22 atoms): 8 to 510 s each on 4 vCPUs (AMD EPYC, Intel Xeon).", "vibrations by B3LYP-D4 in C-PCM water, in PySCF, 3 runs (16 to 19 atoms): 172 to 251 s each on 16 vCPUs (AMD EPYC, Intel Xeon).", "a search for forms with more bound waters by a learned potential (OrbMol-v2, with a cheap continuum), with single points by B3LYP-D4 in C-PCM water in PySCF, 2 runs (20 to 22 atoms): 75 to 85 s each on 8 vCPUs (AMD EPYC).", "a search of outer waters by a learned potential (OrbMol-v2, with a cheap continuum), 12 runs (37 to 58 atoms): 409 to 1,423 s each on 32 vCPUs (AMD EPYC, Intel Xeon).", "relaxation with outer waters by B3LYP-D4 in C-PCM water, in PySCF, 12 runs (37 to 58 atoms): 219 to 1,515 s each on 16 vCPUs (AMD EPYC, Intel Xeon).", "def2-TZVPD single points in PySCF, in three functionals in SMD water, 7 runs (47 to 56 atoms): 645 to 1,543 s each on 16 vCPUs (AMD EPYC, Intel Xeon).", "def2-TZVPD single points in PySCF, in three functionals in SMD water, 2 runs (58 atoms): 743 to 745 s each on 32 vCPUs (AMD EPYC).", "vibrations with outer waters by B3LYP-D4 in C-PCM water, in PySCF, 9 runs (37 to 55 atoms): 590 to 2,159 s each on 32 vCPUs (AMD EPYC, Intel Xeon).", "single point by B3LYP-D4 in C-PCM water, in PySCF (1 atoms): 10 s on 4 vCPUs (AMD EPYC).", "def2-TZVPD single points in PySCF, in three functionals in SMD water, 3 runs (37 atoms): 510 to 528 s each on 8 vCPUs (AMD EPYC)."]}